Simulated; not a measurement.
{"step": "Al(Me-amd)* → Al* + Me-amd*", "abbreviations": {"Me-amd": "N,N'-dimethylacetamidinate, C4H9N2"}, "face": "Ru(10-11)", "about": "Part of a network of reactions for the thermal atomic layer deposition of Ru on itself. The slab was cut from the crystal at rev-vdW-DF2's lattice (a = 2.711, c = 4.276 Å), and is 6.5 Å thick, with its lowest 50% of atoms held. In rev-vdW-DF2 its surface energy is 10% above that of the lowest face that was tried, (0001). In rev-vdW-DF2's tests of this slab with Cl, CO and an adatom, a finer k-mesh than the energies' moved an energy of adsorption by up to 0.02 eV (1.0%), a wider cell (where the site was the same) by 0.008 eV (0.4%), and more held layers by 0.09 eV (4.8%), where the percentages are of those energies' mean size.", "method": "Plane-wave PAW DFT in our DFT code. rev-vdW-DF2 made the structures and vibrations, from starts that learned potentials proposed, and r²SCAN+rVV10, optB88-vdW and RPBE are single points on those structures. optB88-vdW is close kin to rev-vdW-DF2, so their agreement shows little, and RPBE has no dispersion, so it binds large fragments too weakly. A star marks what is adsorbed. Each fragment is alone in its cell on a clean face, where a film that grows is crowded and rough. Energies are electronic, with no zero-point energy unless they say so. The slab is Ru56, with its lowest 28 atoms held, in a cell of 0.93 nm² by 25 Å, with a dipole correction. Its k-mesh is 2×2 shifted for structures and 3×3 for energies, which are extrapolated from a Gaussian smearing of 0.2 eV. Each energy had a search for lower electronic states. rev-vdW-DF2's also tested for a magnet, and the other methods have spin only where it found one. Wavenumbers are with the slab held still, so by the reduced mass the stretch of a bond to one of its atoms is too low, by up to about half where that atom is much the lighter. Reactants and products are each at their lowest found, and apart, from runs that aren't among those timed here. Atoms count as bonded within 1.22 times the sum of their covalent radii plus 0.1 Å, and hollows of different stacking aren't told apart.", "search": "The learned potential PET-MAD began 32 scans, and refined the lowest, which it also tried at 24 other places. Another learned potential climbed from 32 copies of the lowest tops. DFT tried 4 of the lowest paths, and a lower one may exist. Moves between sites and conformers are taken to be faster than the step. One calculator jumped between all these structures, which is the likely cause of any warning on its trajectory's energy.", "known_errors": ["Against 15 barriers of small molecules on Ru, Rh, Ir and NiAl, derived from measurements (three are those of functionals that match molecular beams, one of them RPBE), the mean absolute error was 0.41 eV (46% of the mean size) in rev-vdW-DF2, 0.50 (55%) in r²SCAN+rVV10, 0.35 (39%) in optB88-vdW and 0.16 (18%) in RPBE. On average rev-vdW-DF2 put the 7 from the gas 0.56 eV (77%) too low, the 5 splittings on the surface 0.29 eV (31%) too low and the 3 recombinations 0.28 eV (22%) too high. In rev-vdW-DF2, 29 differences between them of over 0.2 eV (0.87 on average) were 58% off, and 86% had the right sign. So rev-vdW-DF2 missed our pass mark (0.2 eV and 25%, with differences under 50% off and 85% right in sign). RPBE met it. Trends between faces are barely tested. No measured case had a halogen, a precursor or a large ligand, or was on Mo or a silicide.", "In all 26 whole reactions that were checked against tabulated enthalpies (of metal halides, carbonyls and RuO₄), all four methods put the way from the gaseous precursor to the film too far uphill, by a mean 1.6 to 1.9 eV a molecule (47% to 57% of the mean size). Their spread doesn't show this error, and how it's shared among the steps is unknown.", "A random 162 steps were searched again on PET-MAD alone, about three times as hard and from another seed. In rev-vdW-DF2 its top was over 0.1 eV lower (about 14% of a typical barrier) in 24, and that much higher in 11. Only 10 of the lower ones were converged saddles that lead to the products, and those were at most 0.5 eV lower.", "As a test of the program alone, VASP made r²SCAN+rVV10 single points on the same structures for 1099 steps of smaller fragments without spin. Its barriers differed from our DFT code's by a mean 0.004 eV (0.6% of their mean size), and by at most 0.03."], "outcome": "The top is a saddle that was converged on DFT's forces, with a negative curvature along its mode. DFT relaxations from its two sides gave the structures before and after it. Those could stop at 0.05 eV/Å, so either may be a shelf and no true minimum.", "top_above_the_reactants_eV": {"rev-vdW-DF2": 0.79, "r²SCAN+rVV10": 0.86, "optB88-vdW": 0.74, "RPBE": 0.55, "range": "0.31 eV, 42% of their mean size (0.12 eV without RPBE)"}, "reaction_energy_eV": {"rev-vdW-DF2": -0.17, "r²SCAN+rVV10": -0.19, "optB88-vdW": -0.14, "RPBE": -0.15, "range": "0.05 eV, 31% of their mean size (0.05 eV without RPBE)", "signs": "agree"}, "rates": {"about": "By transition-state theory, at kT/h over the highest in free energy of the top and the two sides, with no tunnelling, diffusion or count of equivalent paths. Where two fragments meet, a constant is per site, and is to be multiplied by both coverages. The adsorbate's atoms vibrate harmonically on a rigid slab, with imaginary modes and those under 50 cm⁻¹ raised to that, which understates the entropy of what is loosely bound.", "°C": [200, 300, 400], "forward": {"rev-vdW-DF2_zero_point_change_to_the_top_eV": -0.01, "rev-vdW-DF2_prefactor_over_the_top_at_300_°C_per_s": "7.2e+13", "log10_rate_constant_per_s": {"rev-vdW-DF2": [5.5, 7.0, 8.1], "r²SCAN+rVV10": [4.8, 6.4, 7.5], "optB88-vdW": [6.0, 7.4, 8.4], "RPBE": [8.0, 9.1, 9.8], "range": [3.2, 2.7, 2.3], "range_without_RPBE": [1.2, 1.0, 0.9]}}, "backward": {"rev-vdW-DF2_zero_point_change_to_the_top_eV": 0.0, "rev-vdW-DF2_prefactor_over_the_top_at_300_°C_per_s": "3.8e+13", "log10_rate_constant_per_s": {"rev-vdW-DF2": [3.3, 5.2, 6.4], "r²SCAN+rVV10": [2.5, 4.4, 5.8], "optB88-vdW": [4.2, 5.9, 7.0], "RPBE": [6.1, 7.4, 8.4], "range": [3.6, 3.0, 2.6], "range_without_RPBE": [1.7, 1.5, 1.2]}}}, "in_rev-vdW-DF2": {"apart": {"Al(Me-amd)*": "Al to 4 Ru; N to 2 Ru; C to 1 Ru; N to 1 Ru", "Al*": "Al to 4 Ru", "Me-amd*": "N to 2 Ru (×2); C to 2 Ru"}, "along_the_path": {"before": {"eV_against_the_top_on_the_structures_mesh": -0.73, "parting_Al1–N12_Å": 1.91, "bonded": "Al to 4 Ru; N to 2 Ru; C to 1 Ru; N to 1 Ru"}, "top": {"eV_against_the_top_on_the_structures_mesh": 0.0, "parting_Al1–N12_Å": 2.71, "bonded": "Al to 4 Ru; N to 1 Ru (×2)"}, "after": {"eV_against_the_top_on_the_structures_mesh": -0.34, "parting_Al1–N12_Å": 3.64, "bonded": "Al to 4 Ru; N to 1 Ru; N to 2 Ru"}}, "at_the_top": {"bonds_to_the_slab_Å": {"Al1–Ru(s)": [2.49, 2.5, 2.53, 2.54], "N6–Ru(s)": [2.1], "N12–Ru(s)": [2.1]}, "own_bonds_Å": {"C2–N6": 1.47, "N6–C7": 1.34, "C7–C8": 1.51, "C7–N12": 1.34, "N12–C13": 1.47}, "bader_charge_e": 0.76, "bader_charges_e": {"Al1": 1.2, "C2": 0.32, "N6": -1.08, "C7": 1.0, "C8": 0.01, "N12": -1.14, "C13": 0.3}, "work_function_eV": {"clean": 5.2, "with_it": 3.67}, "d_band_centre_of_the_bonded_atoms_when_clean_eV": -1.38, "largest_move_of_a_slab_atom_Å": 0.11, "wavenumbers_cm-1": "70i 50 72 99 113 163 195 204 206 225 237 248 268 288 363 428 519 525 620 806 955 997 1018 1065 1074 1093 1123 1129 1347 1356 1366 1393 1401 1412 1417 1430 1445 1455 1470 2856 2890 2902 2940 2952 2963 2970 3020 3064", "structure_Å": "Al1 0.00 0.00 1.46; C2 -4.37 1.15 2.62; H3 -4.38 2.08 2.02; H4 -3.92 1.40 3.59; H5 -5.42 0.85 2.76; N6 -3.59 0.14 1.91; C7 -3.04 -0.84 2.64; C8 -3.50 -1.08 4.06; H9 -3.56 -2.16 4.26; H10 -4.48 -0.65 4.25; H11 -2.79 -0.66 4.80; N12 -2.08 -1.60 2.12; C13 -1.58 -2.75 2.88; H14 -1.27 -2.47 3.90; H15 -2.34 -3.55 2.94; H16 -0.70 -3.15 2.37; Ru(s) 1.15 1.35 -0.27; Ru(s) 1.14 -1.42 -0.26; Ru(s) -1.54 1.42 0.05; Ru(s) -1.56 -1.45 0.08; Ru(s) -3.77 -0.02 -0.18"}}, "run_times": ["a search for a fragment's poses with the learned potential PET-MAD (72 atoms): 785 s on 16 vCPUs (Intel Xeon).", "a search for a step's saddles with the learned potential PET-MAD (72 atoms): 1,479 s on 16 vCPUs (Intel Xeon).", "rev-vdW-DF2 search for a saddle and its ends in our DFT code, with the learned potential PET-MAD choosing the steps, 2 runs (72 atoms): 527 to 942 s each on 16 vCPUs (AMD EPYC, Intel Xeon).", "rev-vdW-DF2 relaxation of a slab in our DFT code (56 atoms): 27 s on 16 vCPUs (AMD EPYC).", "rev-vdW-DF2 single point on a slab in our DFT code, with a search for lower electronic states, 3 runs (56 to 72 atoms): 19 to 386 s each on 16 vCPUs (AMD EPYC).", "r²SCAN+rVV10 single point on a slab in our DFT code, with a search for lower electronic states, 2 runs (56 to 72 atoms): 107 to 202 s each on 16 vCPUs (AMD EPYC, Intel Xeon).", "optB88-vdW single point on a slab in our DFT code, with a search for lower electronic states, 2 runs (56 to 72 atoms): 68 to 93 s each on 16 vCPUs (Intel Xeon).", "RPBE single point on a slab in our DFT code, with a search for lower electronic states, 2 runs (56 to 72 atoms): 29 to 74 s each on 16 vCPUs (AMD EPYC, Intel Xeon).", "searches for saddles and their ends with a learned potential, and not DFT (72 atoms): 22 s on one shared H100.", "rev-vdW-DF2 force constants of an adsorbate by finite differences in our DFT code, 3 runs (72 atoms): 338 to 1,213 s each on 16 vCPUs (AMD EPYC, Intel Xeon)."]}